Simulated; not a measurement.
{"formula": "Ba3Yb2MoO9", "space_group": "P-3m1", "property": "electric field gradients and quadrupole couplings", "method": {"name": "r²SCAN", "program": "dft", "known_error": "In our tests on 74 crystals, none a known magnet or with a U, 83 quadrupole couplings lay typically 10% from the measured ones, but small ones can be far off, and in four salts with nearly degenerate d orbitals Fe's Mössbauer splittings were mostly 1.6 to 3 times too large."}, "notes": ["The gradients are for atoms at rest. Vzz is the tensor's principal value of largest size. A coupling is the size of eQVzz/h, for the isotope's tabulated quadrupole moment Q (Stone, IAEA, INDC(NDS)-0833, 2021). A site's number counts its element's sites in the structure's order.", "Spin–orbit coupling is left out, which can move the gradients at and beside Yb. In our tests it moved some heavy elements' by next to nothing, and Bi's in Bi₂Se₃ by over half.", "The remaining notes are on the crystal's structure and ground state.", "r²SCAN binds trivalent Yb too weakly, by about 0.6 eV for each Yb atom beyond its usual error, and divalent YbCl₂ by 0.4, in our tests against measurement. It also puts Yb's filled 4f levels too high, which narrows the gap of a compound of divalent Yb or closes it.", "Beside the open 4f shell of trivalent Ce, Eu or Yb, the gap in r²SCAN usually opens at the 4f levels, and was 4 to 8 times too narrow in our tests on five oxides.", "With spin–orbit coupling a gap in r²SCAN is usually too narrow, so it needn't be nearer the real one than the gap without.", "r²SCAN can choose the wrong magnetic order, or give one to a crystal that really has none."], "caution": "Some of these results are doubtful; see the notes after them.", "structure": {"cell": {"a": 5.968, "c": 7.312}, "sites": [["Ba", "1a", 0, 0, 0], ["Ba", "2d", "1/3", "2/3", 0.3193], ["Yb", "2d", "1/3", "2/3", 0.8314], ["Mo", "1b", 0, 0, 0.5], ["O", "3e", 0.5, 0, 0], ["O", "6i", 0.1531, 0.8469, 0.6503]], "relaxed_in": "r²SCAN", "starting_structure": "a guess, made by putting other elements into another crystal's structure, and relaxing or resizing it with learned potentials"}, "values": {"sites": {"Ba1": {"Vzz_1e21_V_per_m2": 4.26, "asymmetry": 0.07, "isotope": "137Ba", "quadrupole_coupling_size_MHz": 24.3, "highest_NQR_line_MHz": 12.2}, "Ba2": {"Vzz_1e21_V_per_m2": -2.31, "asymmetry": 0.1, "isotope": "137Ba", "quadrupole_coupling_size_MHz": 13.2, "highest_NQR_line_MHz": 6.61}, "Yb": {"Vzz_1e21_V_per_m2": null}, "Mo": {"Vzz_1e21_V_per_m2": 1.42, "asymmetry": 0.15, "isotope": "95Mo", "quadrupole_coupling_size_MHz": 0.755, "highest_NQR_line_MHz": 0.225}, "O1": {"Vzz_1e21_V_per_m2": -2.57, "asymmetry": 0.22, "isotope": "17O", "quadrupole_coupling_size_MHz": 1.59, "highest_NQR_line_MHz": 0.472}, "O2": {"Vzz_1e21_V_per_m2": 0.63, "asymmetry": 0.15, "isotope": "17O", "quadrupole_coupling_size_MHz": 0.393, "highest_NQR_line_MHz": 0.117}}}, "ground_state": {"method": "r²SCAN", "program": "dft", "energy_above_hull_meV_per_atom": 0, "magnetic_order": "antiferromagnetic", "kind_of_order_is_decided_in_this_method": false}, "notes_on_the_results": {"notes": ["In 10²¹ V/m², Vzz comes out as +1.56 (asymmetry 0.89) at Yb. That isn't given as a value, since the f shell may be partly filled, and this calculation can't be relied on for which of its orbitals are filled.", "The gradients are those of the magnetic state, whose order, uneven filling of the orbitals or slight distortion can give a site a gradient or an asymmetry that the structure's symmetry forbids. Where it makes a site's atoms differ, the largest is given. Vzz runs from −2.57 to −2.16 at O1 and from +0.50 to +0.63 at O2. An NQR line leaves out the hyperfine field of that order, which would split it.", "Where the asymmetry is near 1, Vzz's sign and axis say little.", "The remaining notes are on the crystal's structure and ground state.", "The magnetic order is undecided, since the lowest states are too close to rank with confidence.", "The gap depends on the order: in r²SCAN and on the same k-points, another state, with a net moment of 2.0 μB per formula unit, has a gap that is 0.13 eV narrower.", "In its magnetic order, a distortion shifts atoms by up to 0.05 Å, which is averaged out in the structure that is given.", "The ground state's band edges weren't searched for again with spin–orbit coupling, so its gap with that may be too wide."]}, "run_times": {"this_property": ["r²SCAN single point with electric field gradients, with its SCF unconverged (60 atoms, 72 k-points, spin-polarised): 34 min on 16 vCPUs (Intel Xeon).", "r²SCAN single point with electric field gradients (60 atoms, 72 k-points, spin-polarised): 42 min on 32 vCPUs (Intel Xeon).", "r²SCAN single point, with its SCF unconverged (60 atoms, 72 k-points, spin-polarised): 28 min on 16 vCPUs (Intel Xeon).", "r²SCAN single point (60 atoms, 72 k-points, spin-polarised): 35 min on 32 vCPUs (Intel Xeon).", "Together these used 58 vCPU-hours."]}}